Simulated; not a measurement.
{"formula": "Hg2SeBrCl", "space_group": "C2/m", "property": "electric field gradients and quadrupole couplings", "method": {"name": "r²SCAN+rVV10", "program": "dft", "known_error": "These runs use's own PAW data, which differ from the ground state's."}, "notes": ["The gradients are for atoms at rest. Vzz is the tensor's principal value of largest size. A coupling is the size of eQVzz/h, for the isotope's tabulated quadrupole moment Q (Stone, IAEA, INDC(NDS)-0833, 2021). A site's number counts its element's sites in the structure's order.", "Spin–orbit coupling is left out, which can move the gradients at and beside Hg. In our tests it moved some heavy elements' by next to nothing, and Bi's in Bi₂Se₃ by over half.", "The remaining notes are on the crystal's structure and ground state.", "The gap in r²SCAN+rVV10 is typically 20 to 30% too narrow, by our tests."], "structure": {"cell": {"a": 13.376, "b": 4.423, "c": 10.617, "beta": 110.63}, "sites": [["Hg", "4i", 0.0699, 0, 0.3651], ["Hg", "4i", 0.3492, 0, 0.153], ["Se", "4i", 0.454, 0, 0.769], ["Br", "4i", 0.1685, 0, 0.6292], ["Cl", "4i", 0.1599, 0, 0.0545]], "relaxed_in": "r²SCAN+rVV10", "starting_structure": "a calculated one from the Alexandria database"}, "values": {"sites": {"Hg1": {"Vzz_1e21_V_per_m2": 45.6, "asymmetry": 0.41, "Vzz_axis": "along a", "isotope": "201Hg", "quadrupole_coupling_size_MHz": 427, "highest_NQR_line_MHz": 219}, "Hg2": {"Vzz_1e21_V_per_m2": -53.8, "asymmetry": 0.11, "Vzz_axis": "along its bonds to Cl and Se", "isotope": "201Hg", "quadrupole_coupling_size_MHz": 504, "highest_NQR_line_MHz": 252}, "Se": {"Vzz_1e21_V_per_m2": -20.8, "asymmetry": 0.33}, "Br": {"Vzz_1e21_V_per_m2": 26.3, "asymmetry": 0.31, "isotope": "79Br", "quadrupole_coupling_size_MHz": 196, "highest_NQR_line_MHz": 99.7}, "Cl": {"Vzz_1e21_V_per_m2": 17.5, "asymmetry": 0.05, "isotope": "35Cl", "quadrupole_coupling_size_MHz": 34.6, "highest_NQR_line_MHz": 17.3}}}, "ground_state": {"method": "r²SCAN+rVV10", "program": "dft", "energy_above_hull_meV_per_atom": 56, "magnetic_order": "none"}, "notes_on_the_results": {"notes": ["We haven't compared a gradient at Hg1 and Hg2 with measurement, so the known error doesn't cover it."]}, "run_times": {"this_property": ["r²SCAN+rVV10 single point with electric field gradients (10 atoms, 144 k-points): 64 s on 4 vCPUs (Intel Xeon)."]}}